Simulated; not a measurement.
{"formula": "KLuW2O8", "space_group": "C2/c", "property": "the electronic and static permittivities, Born charges and optical vibrations at Γ", "method": {"name": "the dielectric response, starting from the crystal as relaxed in B3LYP", "program": "our DFT code", "run_in": "B3LYP", "by_quantity": ["birefringence: B3LYP, of the electrons alone, at long wavelengths; in size", "refractive index: B3LYP, of the electrons alone, at long wavelengths"], "in_general": "Perturbation theory gives the electronic permittivity and, except in most magnets, the Born charges. Where it can't take the ground state's functional, another stands in. Harmonic vibrations give the ions' part. Against measurements, r²SCAN's electronic permittivity was typically 5% off (HSE06's 2%), at worst 31% high or 66% low, and the top frequency 3%. Across 120 crystals, r²SCAN's static permittivity was typically 4% off below 20, and 21% above. Our DFT code gives the electrons' response and force constants. A repeat uses VASP. Our own scripts take slopes where runs give only forces or Berry phases, impose symmetry and sum rules, find the modes, and apply Gonze and Lee's formulas.", "caveats": ["Our DFT code calculated the response to a field and the vibrations at Γ by perturbation theory in B3LYP, for the relaxed crystal. The force constants come from a coarser k-mesh than usual, and are corrected by the change that r²SCAN shows between the two. The field's k-mesh was a little too coarse. So the response is corrected by two thirds of the change that r²SCAN shows from that mesh to a converged one, since HSE06's electronic permittivity changed by about that share in our tests.", "Those differ slightly, which adds to the error of any difference between the runs, and can by itself fail a check."]}, "values": {"electronic_permittivity": 3.84, "static_permittivity": 12.9, "refractive_index": 1.96, "birefringence": 0.08, "lowest_optical_vibration_at_Γ_in_cm⁻¹": 56, "highest_vibration_at_Γ_without_the_longitudinal_shift_in_cm⁻¹": 945, "highest_vibration_at_Γ_with_the_longitudinal_shift_in_cm⁻¹": 945}, "structure": {"cell": {"a": 10.909, "b": 10.373, "c": 7.589, "beta": 131.45}, "sites": [["K", "4e", 0, 0.2047, 0.25], ["Lu", "4e", 0, 0.7752, 0.25], ["W", "8f", 0.197, 0.4974, 0.2338], ["O", "8f", 0.0177, 0.3911, 0.9613], ["O", "8f", 0.1353, 0.0924, 0.6959], ["O", "8f", 0.1915, 0.426, 0.4426], ["O", "8f", 0.2108, 0.1504, 0.1175]], "relaxed_in": "B3LYP", "starting_structure": "a measured one from the Crystallography Open Database"}, "notes_on_the_results": {"notes": ["Our DFT code calculated the response to a field and the vibrations at Γ by perturbation theory in B3LYP, for the relaxed crystal. The force constants come from a coarser k-mesh than usual, and are corrected by the change that r²SCAN shows between the two. The field's k-mesh was a little too coarse. So the response is corrected by two thirds of the change that r²SCAN shows from that mesh to a converged one, since HSE06's electronic permittivity changed by about that share in our tests. Uncorrected, its mean is 3.80.", "Electronic permittivity ε∞, with the ions held: 3.68 along b, and from 3.86 to 3.99 in the plane of a and c, with a mean of 3.84. Well below the gap and above the vibrations, the mean gives a refractive index of 1.960, and the birefringence is 0.080.", "Born charges in e, as means over directions, with their range over an element's sites: K +1.25, Lu +4.62, W +5.81, O −2.40 to −2.04.", "Static permittivity, with the ions free and the cell held: 11.8 along b, and from 11.8 to 15.3 in the plane of a and c, with a mean of 12.9. Of the 9.10 that the ions add to the mean, 1.21 comes from the vibration at 148 cm⁻¹ (kinetic energy 48% K, 22% W, 17% Lu and 13% O), 1.07 from that at 269 cm⁻¹ (85% O and 15% W) and 1.05 from that at 133 cm⁻¹ (55% K, 21% Lu and 14% W). The lowest vibration that adds 0.1 or more is at 101 cm⁻¹ (41% Lu, 38% W and 15% K), and adds 0.16. The polar vibrations' mean frequency, weighted by what each adds and taken over inverse squares, is 174 cm⁻¹.", "Optical vibrations at Γ, without the longitudinal shift, run from 56 to 945 cm⁻¹, and number 69. The lowest one's kinetic energy is 55% Lu and 36% W, and the highest one's 97% O. With the field that a long polar wave brings, the polar vibrations reach 943 cm⁻¹ at most, so the highest frequency is still the 945 of one that isn't polar."]}, "run_times": {"this_calculation": ["Our DFT code, B3LYP DFPT Γ-point phonons with their ground state (24 atoms, 16 k-points): 41 min on 16 vCPUs (Intel Xeon).", "Our DFT code, r²SCAN DFPT Γ-point phonons with their ground state, 2 runs (24 atoms): 37 s (16 k-points) and 55 s (3×3×3 k-mesh) on 16 vCPUs (AMD EPYC).", "Our DFT code, B3LYP single point (24 atoms, 2×2×2 k-mesh): 12 s on 16 vCPUs (AMD EPYC).", "Our DFT code, B3LYP DFPT permittivity and Born charges with their ground state (24 atoms, 2×2×2 k-mesh): 6.0 min on 16 vCPUs (Intel Xeon).", "Our DFT code, r²SCAN DFPT permittivity and Born charges with their ground state (24 atoms, 2×2×2 k-mesh): 93 s on 16 vCPUs (Intel Xeon).", "Our DFT code, r²SCAN DFPT permittivity and Born charges with their ground state (24 atoms, 3×3×3 k-mesh, further k-points of its own for the field's response): 12 s on 16 vCPUs (AMD EPYC).", "Together these used 13 vCPU-hours."]}}